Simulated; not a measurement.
{"material": "amorphous Ge₂₄Se₅₄Te₂₂", "nominal_atomic_percent": {"Ge": 24.0, "Se": 54.0, "Te": 22.0}, "how_its_cells_were_made": "A learned potential (a NEP) cooled 6 melts of about 100 atoms (starting temperature 1200 K) at 0.7 K/ps, under 0.3 GPa, and another, PET-MAD, annealed them. VASP, in r²SCAN+rVV10 without spin, then relaxed each glass's atoms and volume at 0 K. The melts were cooled under a load, which was chosen to bring six trial glasses near their measured densities. So fast a quench leaves more disorder than a real glass has, and the composition may really crystallise or unmix.", "cell": "Number 1 of 6. One cell's values scatter about the glass's.", "atoms_in_the_cell": {"Ge": 24, "Se": 54, "Te": 22}, "structure": {"method": "A learned potential's quench, last relaxed in r²SCAN+rVV10 by our DFT code.", "cubic_cell_side_angstrom": 14.786, "positions_angstrom": {"Ge": [[0.48, 11.62, 11.68], [5.55, 1.69, 11.89], [10.98, 0.64, 4.52], [10.5, 12.61, 9.76], [4.66, 0.78, 8.77], [1.62, 0.07, 1.05], [3.98, 13.05, 0.87], [7.27, 9.32, 10.82], [10.0, 9.84, 1.69], [4.05, 6.4, 5.71], [11.07, 4.32, 4.77], [9.79, 6.05, 7.68], [1.63, 10.83, 8.93], [6.98, 12.17, 5.39], [1.84, 9.41, 5.38], [10.49, 6.96, 0.76], [5.24, 8.02, 12.64], [7.43, 3.17, 8.96], [12.71, 14.42, 12.04], [4.72, 4.62, 3.28], [6.75, 11.4, 2.28], [8.14, 2.51, 3.63], [9.67, 9.07, 8.36], [1.87, 8.4, 11.45]], "Se": [[1.22, 11.36, 6.64], [11.62, 9.0, 0.2], [9.38, 1.89, 9.36], [12.29, 6.15, 3.89], [12.42, 14.08, 9.7], [8.89, 1.27, 5.52], [11.39, 10.67, 8.69], [10.84, 11.25, 3.41], [2.96, 2.17, 9.78], [2.11, 13.17, 14.23], [1.99, 12.83, 10.26], [6.03, 6.21, 4.45], [6.05, 2.05, 7.36], [6.32, 3.76, 10.98], [5.92, 14.57, 10.5], [3.06, 1.88, 0.39], [4.03, 5.38, 1.16], [2.93, 13.96, 2.83], [0.09, 3.6, 7.51], [5.78, 2.46, 3.15], [7.39, 9.74, 8.48], [11.42, 4.44, 7.11], [8.42, 11.2, 0.58], [1.79, 10.06, 3.1], [8.91, 4.73, 3.9], [3.98, 8.76, 6.06], [13.63, 12.5, 13.13], [3.67, 14.03, 7.21], [10.25, 7.18, 9.72], [14.17, 0.35, 1.52], [4.27, 5.53, 7.94], [12.03, 5.35, 1.68], [14.48, 7.47, 10.89], [7.04, 10.07, 4.21], [14.74, 0.14, 5.52], [3.08, 9.03, 9.49], [9.06, 7.81, 2.47], [9.4, 9.62, 11.77], [4.76, 10.83, 1.06], [14.31, 10.36, 9.91], [3.18, 6.78, 12.57], [6.65, 1.47, 13.98], [0.33, 7.58, 5.29], [1.6, 10.07, 13.11], [2.67, 4.89, 4.53], [12.38, 2.51, 4.05], [9.23, 1.75, 1.62], [3.2, 1.89, 12.21], [7.59, 5.15, 7.64], [8.8, 13.5, 8.35], [5.49, 10.33, 12.03], [9.78, 7.97, 6.23], [6.64, 7.05, 11.01], [6.27, 7.9, 14.78]], "Te": [[14.65, 11.65, 3.43], [10.53, 0.2, 13.21], [13.71, 5.58, 14.03], [9.47, 12.17, 12.14], [10.2, 3.21, 13.18], [6.21, 13.81, 14.45], [13.8, 2.6, 14.76], [6.58, 5.38, 0.02], [10.37, 14.35, 2.26], [9.23, 6.01, 13.49], [5.38, 12.15, 7.52], [0.69, 1.11, 7.75], [14.49, 1.55, 12.26], [10.9, 3.55, 10.53], [14.44, 4.94, 11.43], [12.44, 13.78, 5.91], [6.52, 13.73, 3.38], [1.52, 4.0, 0.47], [12.75, 9.82, 4.34], [1.84, 5.17, 8.68], [0.04, 7.27, 7.84], [9.47, 12.2, 6.26]]}}, "density": {"method": "The volume that VASP's r²SCAN+rVV10 gave after the learned potential's quench.", "known_error": "It was about 4% under the measured density in 32 chalcogenide glasses and films.", "g_per_cm3": 4.53}, "thermal_conductivity": {"method": "Calculated by the harmonic theory of Allen and Feldman, in r²SCAN+rVV10 without spin, by our plane-wave PAW DFT code. That relaxed the cell's atoms again at its volume, to 0.003 eV/Å, and found its force constants by perturbation theory, at 300 eV and Γ. They were interpolated to 4×4×4 wavevectors, with the long-ranged forces of the Born charges. A mode's diffusivity sums its couplings to the others by the heat flux, and we gave that sum's delta function a Gaussian's standard deviation of 0.35 meV, which is four spacings of the lower half of the modes. The modes have Bose–Einstein statistics, and the structure is frozen at every temperature. Anharmonicity, the long free paths of sound waves, any electrons' heat and a film's interfaces are left out.", "known_error": "It usually reads low, and it failed its check on changes. For about 35 chalcogenide glasses and films at room temperature, it gave a median of about 0.75 of the measured value, and 0.6 to 1.15 for eight in ten. Most bulk selenides read about 0.7, as did Ge₂Sb₂Te₅, the best-measured film, while one laboratory's films and two Te-rich glasses mostly read high. It followed the changes among bulk Ge–Ga–Se glasses, but among like tellurides it did worse than assuming none. Other temperatures are unchecked, and many such glasses soften or crystallise below 600 K.", "cautions": ["Some of these results are doubtful; see the notes after them."], "at_300_k_w_per_m_k": 0.143, "along_x_y_and_z_at_300_k_w_per_m_k": [0.136, 0.168, 0.125], "by_temperature_w_per_m_k": {"100 K": 0.131, "150 K": 0.138, "200 K": 0.141, "250 K": 0.142, "300 K": 0.143, "400 K": 0.144, "500 K": 0.144, "600 K": 0.145}, "notes_on_the_results": {"cautions": ["In this cell, some interpolated modes away from Γ are imaginary, and are left out.", "In this cell, halving or doubling the Gaussian changes the value at 300 K by 11%.", "In this cell, halving or doubling the Gaussian changes the value at 100 K by 13%."]}}, "dielectric_response": {"method": "Perturbation theory in r²SCAN+rVV10 by our DFT code, on one shifted k-point, with the ions' part from the harmonic modes at Γ. One soft mode can dominate that part in a cell.", "known_error": "These weren't checked against measurements, and defect levels in a quenched cell's gap can inflate them. In 99 chalcogenide cells the electronic constant was a median 6% above that of a method in VASP, and the static one 9%. In this cell, the program warned that the k-points may be too few for this response.", "electronic_dielectric_constant": 8.38, "static_dielectric_constant": 16.9, "mean_born_charges_e": {"Ge": 2.46, "Se": -1.25, "Te": 0.39}}, "run_times": ["r²SCAN+rVV10 relaxation, perturbation theory with a field and Allen–Feldman sums in our DFT code (100 atoms): 1,153 s on 16 vCPUs (AMD EPYC)."]}